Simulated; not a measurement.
{"material": "amorphous Hf₅₈Al₄₂ oxynitride with 43% N", "family": "amorphous high-κ oxides", "design": {"base": "Hf", "second": "Al", "second_percent": 42, "third": null, "third_percent": 0, "fourth": null, "fourth_percent": 0, "nitrogen": 43}, "nominal_atomic_percent": {"Al": 16.98, "Hf": 23.45, "N": 25.61, "O": 33.95}, "method": "One cell of this glass, which learned potentials quenched from the melt and DFT then relaxed. One cell's values scatter about the glass's. Springs kept the hot anions from pairing. So fast a quench leaves more disorder than a real glass has, and the composition may really crystallise or unmix. VASP then calculated the cells in r²SCAN+rVV10 at one k-point, without spin. A cell counts as relaxed if no force is over 0.15 eV/Å. A learned potential proposes how the ions follow a strain or a field, and directions in which it slides are pinned. That can leave one cell's modulus a fifth too high. The moduli are Voigt's averages, an upper bound. Neighbours are counted within 1.32 times the cation's usual distance to its three nearest anions, and their means are over the cations. The mean bond length averages each kind of bond's median. The formation energy is from the elements' crystals and molecules, whose runs had their own cutoff and k-meshes, with no correction. The electrons' responses are plain r²SCAN's. The spectrum is of independent electrons on a finer mesh, with the empty bands raised by HSE06's shift. Tauc's line is fitted where α is 30,000 to 200,000 per cm, and no gap is given where it ends well below the cells' lowest transitions. The index is at 633 nm, from ε∞ in a finite field, with that spectrum's dispersion.", "check_against_measurements": {"summary": "Against measurements on dense films and bulk glasses of oxides and oxynitrides, this method's mean error, and its root-mean-square error in a change, were: density 1% low and 5% (45 cases); Young's modulus 18% low and 21% (29 cases); index 1% high and 3% (34 cases); dielectric constant κ 3% low and 37% (76 cases); Tauc gap 13% low and 23% (31 cases, and 1 with no value). Over amorphous materials of all sorts, they were 1% high and 2% for 50 bond lengths, and 1% high and 13% for 53 coordination numbers. No formation energy or thermal conductivity was compared.", "properties": {"density": {"bar": "met", "least_change_taken_as_resolved": "12%"}, "Young's modulus": {"bar": "missed, with an error in a change of 21% (23% among films), against a bar of 11% and 64% for predicting no change", "least_change_taken_as_resolved": "26%"}, "refractive index": {"bar": "missed, with an error in a change of 4.1% among films, against a bar of 3.5% and 19% for predicting no change", "least_change_taken_as_resolved": "7%"}, "dielectric constant κ": {"bar": "missed, with an error in a change of 37% (45% among films), against a bar of 15% and 90% for predicting no change", "least_change_taken_as_resolved": "57%"}, "Tauc gap": {"bar": "missed, with an error in a change of 23%, against a bar of 9% and 39% for predicting no change", "least_change_taken_as_resolved": "26%"}, "mean bond length": {"bar": "missed, with an error in a change of 2.7% among films, against a bar of 2% and 22% for predicting no change", "least_change_taken_as_resolved": "4%"}, "mean coordination number": {"bar": "missed, with an error in a change of 13% (15% among films), against a bar of 10% and 69% for predicting no change", "least_change_taken_as_resolved": "17%"}}}, "atoms_in_the_cell": {"Al": 17, "Hf": 23, "N": 25, "O": 34}, "density_g_per_cm3": 7.461, "youngs_modulus_gpa": 166.004, "mean_coordination": 5.225, "mean_bond_length_angstrom": 2.032, "formation_energy_ev_per_atom": -2.632, "bulk_modulus_gpa": 138.69, "shear_modulus_gpa": 63.823, "failures": [], "structure_from_the_learned_potential": {"cubic_cell_side_angstrom": 10.677, "positions_angstrom": {"Al": [[1.755, 4.508, 0.993], [4.988, 8.265, 8.859], [1.688, 7.24, 5.657], [4.253, 0.29, 7.51], [8.251, 8.328, 2.399], [3.299, 9.952, 4.703], [0.58, 4.651, 5.14], [10.537, 10.074, 9.267], [7.17, 0.657, 7.177], [8.544, 1.662, 9.942], [7.107, 6.062, 10.135], [3.082, 4.059, 3.265], [3.232, 3.403, 6.579], [0.682, 9.29, 2.978], [4.648, 4.159, 0.59], [5.674, 1.168, 9.769], [7.027, 6.869, 7.78]], "Hf": [[5.469, 9.259, 2.518], [6.818, 3.683, 7.183], [9.828, 1.767, 6.935], [2.883, 7.426, 2.749], [2.759, 2.667, 9.513], [2.988, 9.544, 10.453], [1.138, 10.085, 6.271], [3.203, 0.905, 2.094], [1.036, 1.964, 4.182], [8.662, 6.245, 4.846], [6.435, 8.77, 5.668], [2.435, 5.978, 8.861], [7.842, 9.376, 10.156], [0.29, 1.788, 1.036], [9.149, 4.687, 1.914], [8.681, 10.432, 4.4], [9.998, 7.248, 7.569], [6.058, 5.47, 2.758], [8.65, 3.001, 4.393], [4.552, 6.119, 5.923], [6.792, 2.043, 1.985], [9.785, 4.431, 9.692], [10.59, 7.461, 0.103]], "N": [[7.94, 2.024, 6.175], [10.512, 0.513, 5.196], [7.197, 9.023, 3.786], [0.354, 6.121, 9.049], [6.714, 7.754, 9.434], [0.068, 6.294, 5.722], [4.929, 4.212, 6.56], [9.487, 8.565, 9.089], [5.402, 7.548, 7.128], [3.104, 4.609, 10.421], [7.514, 5.186, 8.515], [3.437, 7.661, 9.635], [1.791, 8.811, 4.439], [3.414, 9.481, 1.812], [7.954, 1.277, 3.339], [8.18, 7.389, 6.474], [2.826, 0.923, 4.14], [4.727, 3.899, 2.458], [2.275, 3.757, 4.906], [4.68, 10.264, 9.206], [7.105, 0.927, 0.19], [9.034, 3.115, 0.518], [7.486, 3.931, 2.877], [2.312, 1.012, 0.111], [10.508, 3.088, 5.678]], "O": [[2.404, 5.471, 2.367], [0.848, 0.321, 2.416], [3.429, 1.864, 7.618], [8.269, 0.317, 8.595], [7.996, 10.004, 6.211], [9.7, 8.937, 3.431], [10.275, 2.646, 2.839], [0.877, 3.281, 10.333], [9.933, 0.575, 10.477], [4.854, 7.197, 2.338], [8.17, 6.553, 2.752], [7.949, 4.583, 5.649], [9.26, 2.798, 8.608], [9.953, 4.874, 3.8], [3.077, 6.548, 4.554], [1.065, 9.115, 10.126], [9.203, 8.654, 0.927], [2.057, 2.933, 2.14], [2.256, 4.019, 7.948], [5.225, 0.722, 2.322], [4.696, 8.989, 4.453], [6.043, 5.26, 0.574], [1.057, 7.923, 1.846], [2.757, 6.496, 6.946], [0.229, 5.396, 0.933], [0.473, 0.382, 7.931], [8.733, 5.942, 0.169], [0.883, 8.348, 7.055], [6.242, 1.925, 8.227], [4.72, 2.544, 10.424], [5.673, 10.566, 6.556], [6.134, 6.34, 4.621], [3.11, 10.08, 6.507], [6.856, 8.798, 1.217]]}}, "structure_relaxed_by_dft": {"cubic_cell_side_angstrom": 10.67, "positions_angstrom": {"Al": [[1.759, 4.494, 0.989], [4.977, 8.259, 8.87], [1.68, 7.245, 5.652], [4.244, 0.279, 7.505], [8.249, 8.319, 2.39], [3.303, 9.952, 4.709], [0.572, 4.656, 5.153], [10.532, 10.063, 9.252], [7.165, 0.659, 7.164], [8.537, 1.66, 9.925], [7.12, 6.063, 10.134], [3.088, 4.07, 3.268], [3.231, 3.399, 6.574], [0.692, 9.297, 2.962], [4.651, 4.157, 0.588], [5.67, 1.162, 9.764], [7.016, 6.864, 7.783]], "Hf": [[5.474, 9.268, 2.527], [6.836, 3.681, 7.186], [9.819, 1.752, 6.931], [2.886, 7.424, 2.745], [2.755, 2.656, 9.501], [2.968, 9.544, 10.454], [1.14, 10.081, 6.246], [3.212, 0.932, 2.103], [1.031, 1.977, 4.156], [8.63, 6.251, 4.834], [6.424, 8.762, 5.675], [2.426, 5.962, 8.856], [7.841, 9.371, 10.157], [0.275, 1.785, 1.02], [9.155, 4.678, 1.924], [8.68, 10.412, 4.393], [9.973, 7.225, 7.566], [6.053, 5.479, 2.751], [8.643, 3.003, 4.392], [4.535, 6.117, 5.927], [6.794, 2.049, 1.979], [9.772, 4.425, 9.691], [10.58, 7.451, 0.107]], "N": [[7.931, 2.024, 6.166], [10.501, 0.518, 5.173], [7.204, 8.987, 3.794], [0.346, 6.104, 9.054], [6.708, 7.748, 9.435], [0.051, 6.305, 5.728], [4.933, 4.22, 6.584], [9.479, 8.553, 9.082], [5.388, 7.533, 7.139], [3.108, 4.602, 10.407], [7.551, 5.19, 8.511], [3.423, 7.648, 9.641], [1.792, 8.81, 4.428], [3.408, 9.489, 1.825], [7.949, 1.275, 3.341], [8.162, 7.38, 6.469], [2.827, 0.925, 4.149], [4.731, 3.888, 2.456], [2.279, 3.765, 4.907], [4.673, 10.256, 9.205], [7.109, 0.91, 0.184], [9.022, 3.096, 0.507], [7.48, 3.918, 2.869], [2.299, 1.006, 0.11], [10.511, 3.079, 5.667]], "O": [[2.42, 5.47, 2.348], [0.846, 0.343, 2.423], [3.427, 1.856, 7.606], [8.264, 0.316, 8.579], [7.99, 9.995, 6.205], [9.704, 8.929, 3.408], [10.259, 2.686, 2.822], [0.887, 3.276, 10.333], [9.928, 0.569, 10.457], [4.859, 7.203, 2.332], [8.15, 6.537, 2.727], [7.931, 4.584, 5.648], [9.27, 2.792, 8.597], [9.934, 4.884, 3.822], [3.068, 6.546, 4.549], [1.057, 9.105, 10.118], [9.202, 8.649, 0.923], [2.057, 2.923, 2.152], [2.247, 4.017, 7.939], [5.234, 0.713, 2.319], [4.698, 8.992, 4.453], [6.054, 5.246, 0.571], [1.068, 7.924, 1.832], [2.75, 6.51, 6.943], [0.234, 5.376, 0.939], [0.479, 0.377, 7.918], [8.741, 5.94, 0.177], [0.848, 8.357, 7.037], [6.247, 1.931, 8.227], [4.712, 2.537, 10.423], [5.67, 10.554, 6.564], [6.128, 6.324, 4.622], [3.111, 10.052, 6.511], [6.859, 8.811, 1.222]]}}, "run_times": ["melt and quench on the learned potential PET-MAD-S 1.6 (with VASP's single points, to correct its pressure), 6 runs (99 to 104 atoms): 4,081 to 8,728 s each on 4 vCPUs (AMD EPYC, Intel Xeon).", "r²SCAN+rVV10 relaxation in VASP, 6 runs (99 to 104 atoms): 301 to 1,185 s each on 16 vCPUs (AMD EPYC, Intel Xeon).", "r²SCAN response to a field in VASP, 4 runs (99 to 104 atoms): 1,291 to 1,638 s each on 16 vCPUs (AMD EPYC, Intel Xeon).", "r²SCAN+rVV10 force constants in VASP, 4 runs (99 to 104 atoms): 636 to 917 s each on 16 vCPUs (AMD EPYC).", "r²SCAN+rVV10 elastic constants in VASP, 6 runs (99 to 104 atoms): 848 to 1,551 s each on 16 vCPUs (AMD EPYC, Intel Xeon).", "HSE06 levels in VASP, 4 runs (99 to 104 atoms): 133 to 268 s each on 16 vCPUs (AMD EPYC, Intel Xeon).", "r²SCAN optical spectrum in VASP, 4 runs (99 to 104 atoms): 584 to 886 s each on 16 vCPUs (AMD EPYC, Intel Xeon)."]}